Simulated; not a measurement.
{"formula": "SnGe7Te8", "space_group": "R3m", "property": "effective masses", "method": {"name": "r²SCAN+rVV10 without spin–orbit coupling or phonons, as the bare bands' conductivity masses, averaged over each edge's carriers at 300 K", "program": "The DFT code and BoltzTraP2 26.3.1", "known_error": "In our tests against HSE06 with spin–orbit coupling, r²SCAN's mean masses were 8% off for the electrons of 12 semiconductors and 13% off for the holes of nine, which were mostly too light."}, "notes": ["A carrier's mass is the harmonic mean over directions.", "The distance to the next band is the least at one k-point, among the states within 0.1 eV of the edge.", "Spin–orbit coupling on its heavy atoms can change the masses markedly.", "The calculated cell is nearly 8 copies of a smaller one. That folds the bands, so the next band can be the same one, brought from another wavevector.", "The remaining notes are on the crystal's structure and ground state.", "The ground state's two gaps alone don't show whether spin–orbit coupling has inverted the bands."], "caution": "The crystal's structure or ground state is in some doubt; see the notes after the results.", "values": {"electron_mass_mₑ": 0.23, "electron_masses_by_direction_mₑ": {"in the ab plane": 0.45, "along c": 0.11}, "electron_density_of_states_mass_mₑ": 0.48, "effective_density_of_conduction_states_at_300_K_per_cm3": 8.3e+18, "distance_to_the_next_conduction_band_eV": 0.0, "hole_mass_mₑ": 0.11, "hole_masses_by_direction_mₑ": {"in the ab plane": 0.15, "along c": 0.08}, "hole_density_of_states_mass_mₑ": 0.11, "effective_density_of_valence_states_at_300_K_per_cm3": 9.2e+17, "distance_to_the_next_valence_band_eV": 0.34}, "structure": {"cell": {"a": 8.415, "c": 21.837}, "sites": [["Sn", "3a", 0, 0, 0], ["Ge", "3a", 0, 0, 0.4979], ["Ge", "9b", 0.1672, 0.8328, 0.3267], ["Ge", "9b", 0.1662, 0.8338, 0.8279], ["Te", "3a", 0, 0, 0.2611], ["Te", "3a", 0, 0, 0.7614], ["Te", "9b", 0.1619, 0.8381, 0.5923], ["Te", "9b", 0.1685, 0.8315, 0.0964]], "relaxed_in": "r²SCAN+rVV10", "starting_structure": "an ordered model of a disordered alloy, made by putting other elements into a structure from the Materials Project or the Crystallography Open Database and relaxing it with the learned potential PET-OMat"}, "ground_state": {"method": "r²SCAN+rVV10", "program": "dft", "energy_above_hull_meV_per_atom": 30, "magnetic_order": "none"}, "notes_on_the_results": {"notes": ["Two bands meet at the conduction bottom.", "The remaining notes are on the crystal's structure and ground state.", "In r²SCAN+rVV10, a gap as narrow as this crystal's is often half the real one, or less."]}, "run_times": {"this_property": ["r²SCAN+rVV10 single point with band energies, 6 runs (16 atoms, 4×4×4 k-mesh): from 13 s (bands at 19 k-points) to 75 s (bands at 320 k-points) on 16 vCPUs (AMD EPYC), summing to 5.5 min.", "BoltzTraP2, band interpolation and Boltzmann transport (16 atoms, 12 bands, 635 irreducible k-points): 17 s on 4 vCPUs (AMD EPYC).", "Together these used 89 vCPU-minutes."]}}